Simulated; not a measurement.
{"formula": "Li4SrP2", "space_group": "R-3m", "property": "Seebeck coefficient against doping and temperature", "of": {"carriers": "holes"}, "method": {"name": "Boltzmann equation at a constant relaxation time, on HSE06's bands with spin–orbit coupling, as our own script fitted them to its levels and r²SCAN's", "program": "The DFT code and BoltzTraP2 26.3.1", "known_error": "In our only tests with gaps over 1 eV in r²SCAN, on three oxides and TiCoSb, whose gaps reach 2.2 eV, it fell short of all 14 measured coefficients, typically by a third."}, "notes": ["BoltzTraP2 interpolated the bands from 270 k-points that symmetry leaves distinct, and misses further points near the edges by about 1 meV.", "Each mass is that of one parabolic band with as many holes and the same conductivity or Seebeck coefficient.", "The values without an axis are for grains of all orientations side by side.", "While one sign of carrier conducts, the coefficient depends on how the relaxation time changes with energy, and not on its length. The second set of values has scattering in proportion to the density of states, which in doped crystals missed measurements by more, nearly always falling short, and sometimes had the wrong sign.", "The highest power factor is sought among the dopings of 10¹⁷ to 10²¹ per cm³ that give the coefficient the carriers' own sign, and leave the Fermi level within 0.5 eV of the gap.", "Doping only moves the Fermi level in the static crystal's bands, which is crude at 10²¹ per cm³. Phonon drag and polarons are left out, and whether the crystal can be so doped or so heated isn't calculated.", "The remaining notes are on the crystal's structure and ground state.", "The gap in r²SCAN is typically 20 to 30% too narrow, by our tests."], "caution": "Some of these results are doubtful; see the notes after them.", "values": {"net_doping_per_cm3": [1e+18, 1e+19, 1e+20, 1e+21], "seebeck_coefficient_microvolt_per_K": {"300 K": [507, 314, 142, 35], "600 K": [606, 408, 218, 70], "900 K": [660, 462, 268, 106]}, "seebeck_coefficient_with_scattering_by_density_of_states_microvolt_per_K": {"300 K": [418, 233, 98, 11], "600 K": [538, 342, 163, 27], "900 K": [595, 398, 207, 46]}, "seebeck_coefficient_by_axis_microvolt_per_K": {"a": {"300 K": [508, 314, 143, 34], "600 K": [606, 408, 218, 67], "900 K": [659, 461, 266, 101]}, "c": {"300 K": [506, 312, 140, 42], "600 K": [605, 408, 219, 93], "900 K": [670, 473, 280, 132]}}, "conductivity_over_relaxation_time_1e18_per_ohm_m_s": {"300 K": [0.042, 0.42, 4.2, 36], "600 K": [0.041, 0.41, 4.0, 34], "900 K": [0.038, 0.38, 3.8, 32]}, "conductivity_over_relaxation_time_by_axis_1e18_per_ohm_m_s": {"a": {"300 K": [0.054, 0.54, 5.4, 47], "600 K": [0.053, 0.53, 5.3, 44], "900 K": [0.05, 0.5, 4.9, 41]}, "c": {"300 K": [0.017, 0.17, 1.7, 13], "600 K": [0.016, 0.16, 1.6, 14], "900 K": [0.016, 0.16, 1.5, 15]}}, "undoped_seebeck_coefficient_microvolt_per_K": {"900 K": -215}, "undoped_seebeck_coefficient_with_scattering_by_density_of_states_microvolt_per_K": {"900 K": -124}, "undoped_seebeck_coefficient_by_axis_microvolt_per_K": {"a": {"900 K": 46}, "c": {"900 K": -750}}, "undoped_conductivity_over_relaxation_time_1e18_per_ohm_m_s": {"900 K": 0.00046}, "undoped_conductivity_over_relaxation_time_by_axis_1e18_per_ohm_m_s": {"a": {"900 K": 0.00046}, "c": {"900 K": 0.00045}}, "undoped_carriers_of_each_sign_per_cm3": {"900 K": 4800000000000000.0}, "fermi_level_below_the_valence_band_top_eV": {"300 K": [-0.08, -0.01, 0.07, 0.29], "600 K": [-0.22, -0.1, 0.04, 0.28], "900 K": [-0.39, -0.21, -0.02, 0.26]}, "conductivity_mass_in_electron_masses": {"300 K": [0.68, 0.68, 0.67, 0.79], "600 K": [0.69, 0.69, 0.7, 0.83], "900 K": [0.73, 0.74, 0.75, 0.88]}, "seebeck_mass_in_electron_masses": {"300 K": [1.1, 1.1, 1.2, 1.2], "600 K": [1.2, 1.2, 1.2, 1.2], "900 K": [1.2, 1.2, 1.2, 1.3]}, "highest_power_factor_over_relaxation_time_1e10_W_per_m_K2_s": {"300 K": 8.6, "600 K": 22, "900 K": 38}, "doping_at_that_power_factor_per_cm3": {"300 K": 1e+20, "600 K": 3e+20, "900 K": 5e+20}, "seebeck_coefficient_at_that_power_factor_microvolt_per_K": {"300 K": 127, "600 K": 144, "900 K": 146}, "gap_of_these_bands_eV": 1.63}, "structure": {"cell": {"a": 4.284, "c": 23.526}, "sites": [["Li", "6c", 0, 0, 0.1377], ["Li", "6c", 0, 0, 0.4298], ["Sr", "3a", 0, 0, 0], ["P", "6c", 0, 0, 0.2458]], "relaxed_in": "r²SCAN", "starting_structure": "a calculated one from the Materials Project"}, "ground_state": {"method": "r²SCAN", "program": "dft", "energy_above_hull_meV_per_atom": 0, "magnetic_order": "none"}, "notes_on_the_results": {"notes": ["The bands are r²SCAN's, corrected by a fit to HSE06's own levels at 58 k-points. Near the edges the fit misses a point that is left out of it by about 1 meV, on average.", "The bands have a gap of 1.63 eV, against a gap of 1.37 eV in r²SCAN with spin–orbit coupling.", "Within 0.3 eV of their top, the valence bands have maxima at Γ (one valley) and at Γ (one valley, 0.04 eV lower).", "The undoped values hang on the gap, and the coefficient above all on the assumption that electrons and holes have the same relaxation time. At 900 K they hold only for a perfect crystal, since a real one's defects can outnumber so few carriers. At 900 K the coefficient can be tens of μV/K off, since the sums count no state over 18 kT from the Fermi level. At 300 and 600 K the gap is too wide for the sums to give them."]}, "run_times": {"this_property": ["r²SCAN+SOC single point with band energies, 3 runs (7 atoms, 81 k-points): from 5 s (bands at 48 k-points) to 12 s (bands at 136 k-points) on 16 vCPUs (AMD EPYC), summing to 26 s.", "r²SCAN+SOC single point with band energies, 2 runs (7 atoms, 81 k-points): 7 s (bands at 4 k-points) and 8 s (bands at 10 k-points) on 4 vCPUs (AMD EPYC).", "Gaussian-process model of a hybrid's correction to the bands, 3 runs: 1 to 2 s each on 4 vCPUs (AMD EPYC), summing to 4 s.", "HSE06+SOC single point with band energies, 2 runs (7 atoms, 64 k-points, light settings): 37 s (bands at 20 k-points) and 38 s (bands at 28 k-points) on 16 vCPUs (AMD EPYC).", "BoltzTraP2, band interpolation and Boltzmann transport (7 atoms, 6 bands, 270 irreducible k-points): 5 s on 4 vCPUs (AMD EPYC).", "BoltzTraP2, band interpolation and search for valleys (7 atoms, 6 bands, 270 irreducible k-points): 3 s on 4 vCPUs (AMD EPYC).", "Together these used 29 vCPU-minutes."]}}